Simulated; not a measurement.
{"formula": "Ag4TeO5", "space_group": "I4/m", "property": "relaxed structure and formation energy", "method": {"name": "r²SCAN", "program": "dft", "known_error": "On oxides and halides in our tests, it missed measured formation enthalpies by 0.07 eV per atom and volumes by 1% on average. Its competing phases and elements may have used any of our builds. Put on one zero, their energies agreed within 0.13 meV per atom in nine of ten, but about one magnetic run in fifty ended in another state."}, "notes": ["The values with spin–orbit coupling rest on a further run, with no atom moved. All the others leave it out.", "The hull is built from a list of measured and predicted phases of these elements, in the same method. Most of those were relaxed by a learned potential and then loosely by DFT, which in a few left the potential's cell as it was.", "In our tests the cohesive energies of 22 transition metals missed by 0.4 eV per atom on average, and a compound carries its elements' errors in proportion.", "A label such as O1 counts that element's sites, in the structure's order.", "The formation energy is relative to fcc Ag, trigonal Te and O₂ molecules.", "r²SCAN puts Cu's and Ag's filled d levels too high, so such a compound's gap is typically 0.8 to 1.5 eV too narrow, and can close."], "caution": "Some of these results are doubtful; see the notes after them.", "values": {"formation_energy_eV_per_atom": -0.532, "energy_above_hull_meV_per_atom": 18, "cohesive_energy_eV_per_atom": 3.33, "band_gap_eV": 0.12, "gap_is_direct": false, "least_direct_gap_eV": 0.28, "density_g_per_cm3": 7.72, "volume_Å3_per_atom": 13.75, "magnetic_order": "none", "formation_energy_with_spin_orbit_eV_per_atom": -0.523, "band_gap_with_spin_orbit_eV": 0.11, "least_direct_gap_with_spin_orbit_eV": 0.26, "dimensions_of_bonding": 3, "is_polar": false, "nearest_neighbours_Å": {"Te–O": 1.93, "Ag–O": 2.31}, "neighbours": {"Ag": "4 O (2 at 2.31, 1 at 2.37 and 1 at 2.57 Å) and 5 Ag (4 at 2.93 and 1 at 3.10 Å)", "Te": "6 O (4 at 1.93 and 2 at 1.95 Å) [TeO₆ octahedron]", "O1": "2 Te at 1.95 Å (180° apart)", "O2": "1 Te at 1.93 Å and 4 Ag (2 at 2.31, 1 at 2.37 and 1 at 2.57 Å)"}, "lowest_mixture_of_other_formulas": [{"formula": "Ag6TeO6", "space_group": "R-3", "share_of_atoms": 0.65, "formation_energy_eV_per_atom": -0.48, "structure_is_by_analogy": true}, {"formula": "Ag2TeO4", "space_group": "C2/c", "share_of_atoms": 0.35, "formation_energy_eV_per_atom": -0.679, "structure_is_from": "the Materials Project"}], "energy_above_that_mixture_meV_per_atom": 18}, "structure": {"cell": {"a": 8.395, "c": 3.902}, "sites": [["Ag", "8h", 0.1421, 0.3822, 0], ["Te", "2a", 0, 0, 0], ["O", "2b", 0, 0, 0.5], ["O", "8h", 0.0848, 0.7866, 0]], "relaxed_in": "r²SCAN", "before_relaxation": {"source": "a calculated one from the Alexandria database", "space_group": "I4", "cell": {"a": 7.244, "c": 5.537}, "sites": [["Ag", "8c", 0.0554, 0.3183, 0], ["Te", "2a", 0, 0, 0.4974], ["O", "2a", 0, 0, 0.1545], ["O", "8c", 0.1272, 0.233, 0.5675]]}}, "notes_on_the_results": {"notes": ["DFT reaches this structure both by itself and after a learned potential has taken the relaxation's first steps. No distortion of lower symmetry was looked for, except any that an order of spins or orbitals brings, so the crystal may be unstable against one.", "With a gap as narrow as this crystal's, r²SCAN can put the wrong valley lowest, as it does in Ge.", "The crystal's relaxation began in space group I4 with 10 atoms in the primitive cell, and ended within 0.03 Å of the higher symmetry of space group I4/m.", "Through its 4 O, Ag shares edges with 2 Ag and 1 Te, and corners with 8 Ag (Ag–O–Ag 77 to 157°) and 2 Te. Through its 6 O, Te shares edges with 4 Ag, and corners with 8 Ag and 2 Te (Te–O–Te 180°).", "Another structure of this formula, one from the Materials Project in space group C2/c, lies 8 meV per atom below the crystal. That structure has a formation energy of −0.540 eV per atom and 13.8 Å³ per atom, and is listed with 40 atoms in its primitive cell. On its own mesh of k-points, that structure's gap is 0.3 eV in r²SCAN (a full calculation, which looks between those k-points, may find it up to 1 eV narrower, or closed).", "No lower state came from starting with parallel or opposed spins.", "The band gap is indirect, from the zone-boundary point k = (1, 0, 0) to Γ. The least direct gap lies at Γ. Here k is in the reciprocal axes of the conventional cell.", "Spin–orbit coupling changes the gap by at most a third, and on average narrows the direct gaps by under a third of the least one, so the bands are taken not to be inverted by it."]}, "run_times": {"relaxation_and_ground_state": ["The learned potential PET-MAD, first guess at the structure, which DFT may not use (10 atoms): 16 s on 4 vCPUs (AMD EPYC).", "r²SCAN single point, 10 runs (10 atoms): from 6 s (81 k-points, light settings) to 14 s (81 k-points, spin-polarised, light settings) on 4 vCPUs (AMD EPYC), summing to 1.7 min.", "r²SCAN relaxation, 3 runs (10 atoms): from 16 s (96 k-points, 7 steps) to 24 s (160 k-points, 6 steps) on 4 vCPUs (AMD EPYC), summing to 60 s.", "r²SCAN relaxation (10 atoms, 7×7×7 k-mesh, 17 steps): 27 s on 16 vCPUs (AMD EPYC).", "r²SCAN single point with band energies (10 atoms, 160 k-points, bands at 166 k-points): 8 s on 16 vCPUs (AMD EPYC).", "r²SCAN single point with band energies, 2 runs (10 atoms, 160 k-points): 8 s (bands at 16 k-points) and 8 s (bands at 10 k-points) on 4 vCPUs (AMD EPYC).", "r²SCAN+SOC single point with band energies, 2 runs (10 atoms, 81 k-points): 8 s (bands at 10 k-points) and 8 s (with a search for the band edges over many further k-points) on 16 vCPUs (AMD EPYC).", "Together these used 27 vCPU-minutes."]}}